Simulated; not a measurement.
{"formula": "LaBiO4", "space_group": "C2/c", "property": "point defect", "of": {"defect": "interstitial Bi"}, "method": {"name": "HSE06 supercell at one k-point, with the atoms held where r²SCAN left them after a search in PBEsol, and corrected for its size", "program": "VASP 6.6.1, with our DFT code for the band gap and the permittivities, and pydefect 0.10.1 for the correction", "known_error": "This sort of defect wasn't checked systematically, but donors' levels deeper than 0.1 eV were 0.3 eV from measured ones on average, and anion vacancies' 0.5 eV."}, "notes": ["Charges from +5 to +1 were calculated, in a supercell of 60 atoms whose images lie 10.5 Å apart. There, at one mean-value k-point, away from Γ, VASP relaxed 20 defect structures with PBEsol, and then, with r²SCAN, the best at each charge that the defect held. A relaxation stops, often at its first step in the second functional, once it is predicted to gain under 4 meV more in the first or 8 meV in the second, and that gain is counted. One that runs out of steps may have up to 50 meV left. The size correction (after Kumagai and Oba) uses a static permittivity of 14 to 22 by axis.", "Only its likeliest places were calculated, so a lower one may have been missed. Only the nearest neighbours are listed, so longer bonds may be left out.", "In such a compound of Bi, HSE06's gap may be too wide as well as too narrow, and the levels' depths err with it.", "The remaining notes are on the crystal's structure and ground state.", "The gap in r²SCAN is typically 20 to 30% too narrow, by our tests."], "caution": "Some of these results are doubtful; see the notes after them.", "values": {"host_band_gap_eV": 2.45, "stable_charges": null, "transition_levels": [{"charges": "+5/+3", "above_valence_band_eV": null, "below_conduction_band_eV": null}, {"charges": "+3/+1", "above_valence_band_eV": 1.88, "below_conduction_band_eV": 0.57}, {"charges": "+1/0", "above_valence_band_eV": null, "below_conduction_band_eV": null}]}, "structure": {"cell": {"a": 7.433, "b": 11.575, "c": 5.333, "beta": 128.98}, "sites": [["La", "4e", 0, 0.139, 0.25], ["Bi", "4e", 0, 0.5952, 0.25], ["O", "8f", 0.159, 0.2882, 0.6624], ["O", "8f", 0.2306, 0.4706, 0.2215]], "relaxed_in": "r²SCAN", "starting_structure": "a calculated one from the Open Quantum Materials Database"}, "ground_state": {"method": "r²SCAN", "program": "our DFT code", "energy_above_hull_meV_per_atom": 18, "magnetic_order": "none"}, "notes_on_the_results": {"notes": ["VASP then ran HSE06 on five of the defect's structures and on the perfect cell, with the atoms held. Those are the states that were stable in r²SCAN or might become so, and the hybrid hasn't tested any other charge. The valence-band top is the perfect cell's highest level, moved by r²SCAN's step from its k-point to the true top, and the gap of 2.5 eV is HSE06's by our DFT code. These values leave out spin–orbit coupling, which widens the ground state's gap by 0.03 eV.", "The study in r²SCAN has these doubts. At a charge of +5, but for the move of the valence-band top to HSE06's, holes are bound hardly more deeply than in the perfect crystal, if at all, and may lie on the host. So that charge isn't counted. Whether a charge more positive than +3 is stable isn't known, since that turns on an energy that this method can't give. No charge more negative than +1 was calculated. The defect may rearrange again to take more carriers, so which of those are stable isn't known. The hybrid ran only on its structures, so a level beside a charge of +5 and 0 isn't settled here either.", "As the Fermi level rises through the gap, the defect's charge seems to go from +5 to +3, then +1, then 0. (+5/+3) isn't settled, and came out 1.05 eV above the valence-band top and 1.40 eV below the conduction-band bottom. It takes more than one electron at once (negative U), and there the charge +4 lies 0.34 eV higher. (+3/+1) lies 1.88 eV above the valence-band top and 0.57 eV below the conduction-band bottom. It takes more than one electron at once (negative U), and there the charge +2 lies 0.18 eV higher. (+1/0) is shallow: no supercell had that charge, and a hydrogen-like model with a calculated band mass of 0.44 free-electron masses binds it by roughly 0.02 eV. No negative state was found to be stable in the gap.", "Counting from the valence-band top, the study from r²SCAN's energies, in the same gap, has (+5/+3) at 1.01 eV; (+3/+1) at 1.90 eV; (+1/0) shallow, about 0.02 eV from the conduction-band bottom by a hydrogen-like model. Not all of that study's levels are settled.", "At a charge of +3, it has 6 O at 2.12 to 2.53 Å. At a charge of +1, it has 4 O at 2.10 to 2.33 Å. At a charge of +5, it has 6 O at 2.05 to 2.17 Å.", "At a charge of +5 at least one starting structure didn't settle, or rearranged the whole cell, and is left out. No run was made at a charge of 0, so a deeper state there isn't ruled out. No run was made at a negative charge, since the search stops where PBEsol shows no level of the defect's own for more electrons, so such a state isn't ruled out. At a charge of +5 the correction for the cell's size is 4.4 eV. It takes the charge as a point, and hasn't been tested here at so high a charge, so what rests on that state is less sure than usual. No search was made for a distortion that traps its electron on the host's atoms, and one so light is taken to stay free.", "The remaining notes are on the crystal's structure and ground state.", "The crystal lies 18 meV per atom above another structure of this formula, one from our own calculations in space group P2_1/c."]}, "run_times": {"this_property": ["Our DFT code, r²SCAN single point (12 atoms, 48 k-points): 10 s on 4 vCPUs (AMD EPYC).", "Our DFT code, HSE06 single point with band energies (12 atoms, 90 k-points, bands at 1 k-point): 98 s on 16 vCPUs (AMD EPYC).", "Our DFT code, r²SCAN single point with band energies (12 atoms, 128 k-points, bands at 4 k-points): 13 s on 4 vCPUs (AMD EPYC).", "Our DFT code, r²SCAN DFPT Γ-point phonons, permittivity and Born charges with their ground state (12 atoms, 90 k-points, further k-points of its own for the field's response): 91 s on 16 vCPUs (AMD EPYC).", "pydefect, finite-size charge corrections, 31 runs: 2 to 3 s each on 4 vCPUs (AMD EPYC), summing to 69 s.", "Its runs, timed or not, include those on the perfect crystal, and the semilocal search for the defect's structures."]}}